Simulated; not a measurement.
{"film": "amorphous In–Ga–Zn oxide (In:Ga:Zn = 1:3:2)", "atoms_in_a_cell": {"In": 12, "Ga": 36, "Zn": 24, "O": 96}, "method": "Plane-wave PAW calculations in our DFT code, on periodic amorphous cells of about 72 metal atoms, which a learned potential quenched and r²SCAN relaxed. The other methods are single points there, and the nuclei are at rest. DD-PBE0 has 1/ε∞ of exact exchange, and HISS is a double range-separated hybrid. DD-RSH-CAM has Thomas and Fermi's range here, counting the d shells, which isn't fitted to ε(q) as the published method's is. In the gaps that share is 0.294 and that range 1.29 Å⁻¹, while for ε∞ DD-PBE0's share is 1.11 over r²SCAN's ε∞ of the cell. The structures are from the one k-point (¼, ¼, ¼), and the levels and masses from a 2×2×2 mesh that includes Γ. Permittivities are by perturbation theory, with the field on a shifted 2×2×2 mesh. The middle of the smooth cutoff is at 540 eV, or 510 in the hybrids and 570 in TASK, and the ageing's trials were at 330.", "film's_making": "The film is modelled by 8 cubic, periodic and stoichiometric cells of 168 atoms, with no surface and no hydrogen of their own. A learned potential cooled each from a melt, at 10 K/ps from 1,900 to 700 K, at no pressure. r²SCAN relaxed the cells to zero pressure, though a cube keeps a shear stress of about 1 GPa, and aged them: it put a vacancy (neutral, and +2) or a proton at each O, or a hydride beside each metal atom, relaxed, undid that and relaxed again, and kept any form that was over 0.04 eV lower with no O–O or metal–metal bond. A wider search can still find lower ones. A sputtered or ALD film isn't made so, and its structure may differ.", "definitions": "The gap is from the highest filled level to the lowest empty one. The former is a localised tail state, so it isn't a Tauc gap. An edge's zero is the electrostatic potential within 0.5 Å of the O nuclei, less the free atom's, as a mean. It depends on the PAW datasets, so only changes between films in one method mean anything. Those aren't band offsets, since the zero moves with O's neighbours, as a core level does. The mass is the mean of three at the conduction band's minimum, with no carriers. The ions' part is harmonic and at fixed strain, and one soft mode can raise it greatly, so a film's is its cells' median. A metal atom is bonded to each O within 2.65 Å for In, 2.4 for Ga and 2.5 for Zn. The number of atoms that a state is spread over is the inverse of the sum of their shares' squares. Bragg strength is the mean of the three largest |⟨exp(ik·r)⟩|², and crystal-like atoms are counted by Steinhardt's q₆, each for the more ordered of the cations and the anions. A cell that passed 0.35 or 25% was dropped.", "known_errors": "In one cell of InGaZnO₄, Γ alone gave gaps within 0.05 eV (1.1%) of this mesh's in r²SCAN, TASK, HSE06, PBE0, DD-RSH-CAM and G₀W₀, and finer meshes raised r²SCAN's ε∞ by 0.4%. G₀W₀'s gap there, at Γ, was 21% wider from HSE06 than from r²SCAN. Before any ageing, eight cells of InGaZnO₄ that were three times as large had mean gaps at Γ 11 ± 4% narrower in r²SCAN and 7 ± 2% in HSE06 than eight of this size (with standard errors). So the gap isn't converged in size, probably since a larger cell holds a deeper tail state. In r²SCAN those cells were 1.3 ± 0.8% denser, and their mean bonds 0.1 to 0.2% longer. For ten cells drawn at random across the films, r²SCAN in VASP (at 600 eV, with its own PAW datasets) gave gaps at Γ 1.2 to 2.7% narrower than our DFT code's, and pressures of 0.8 to 1.1 GPa, which our DFT code's stiffnesses turn into 0.8 to 1.2% more volume. With harder datasets, at 750 eV and Γ alone, one of them had −0.6 GPa.", "lab_check": "Against measured films, r²SCAN's densities of InGaZnO₄, In₂O₃ and Ga₂O₃ were 2.3% off and the peaks of six bond lengths 0.9% (root mean squares), within our bars of 5 and 2%. Ten measured gaps, of eight compositions from In:Ga:Zn 1:0:1 to Ga₂O₃, were compared with the nearest of ours. On average HSE06's were 21% too narrow, which misses our bar of 15%, r²SCAN's 56%, TASK's 25% and those of G₀W₀ on r²SCAN 6%, while HISS's were 8% too wide, DD-PBE0's 9% and DD-RSH-CAM's 34%. A measured gap is an extrapolated onset, which leaves out the tail states that set these. HSE06's changes with composition were off by 18% of the measured changes (0.14 eV), within our bar of 50%. With no bar set, for InGaZnO₄ and Ga₂O₃ the root of DD-PBE0's ε∞ was 3 to 5% under the refractive index at 620 to 980 nm, and that ε∞ with the ions' part was 1 and 10% over the static permittivity. The masses and edges weren't checked.", "cell": 8, "structure_in_r²SCAN": {"cube's_side_Å": 12.8426, "positions_Å": ["In 4.439 10.508 1.299", "In 3.373 9.768 4.467", "In 5.425 1.316 4.872", "In 2.203 3.110 0.140", "In 8.867 2.599 0.493", "In 7.596 12.685 7.141", "In 4.439 11.696 10.565", "In 7.064 9.272 9.384", "In 6.308 5.765 8.364", "In 7.308 6.088 1.348", "In 0.130 12.239 9.114", "In 3.482 6.490 0.462", "Ga 10.854 10.145 2.493", "Ga 10.598 0.733 2.950", "Ga 7.893 11.424 11.174", "Ga 5.789 8.318 12.492", "Ga 10.576 9.719 10.777", "Ga 3.283 6.154 3.813", "Ga 8.138 5.217 4.495", "Ga 1.048 2.013 7.213", "Ga 4.270 2.146 10.564", "Ga 10.867 9.007 5.472", "Ga 8.317 7.640 6.589", "Ga 1.065 11.306 2.377", "Ga 9.962 1.082 10.763", "Ga 4.157 11.754 6.749", "Ga 0.534 5.842 7.814", "Ga 5.954 2.851 0.336", "Ga 2.636 3.057 5.172", "Ga 8.058 2.213 3.922", "Ga 0.818 10.741 6.408", "Ga 10.511 5.136 2.228", "Ga 11.601 6.542 10.426", "Ga 7.156 12.636 1.331", "Ga 2.618 0.132 4.678", "Ga 2.136 0.119 12.496", "Ga 0.789 7.604 5.112", "Ga 5.328 1.936 7.833", "Ga 4.198 7.569 9.957", "Ga 12.807 2.263 10.205", "Ga 9.111 4.089 9.715", "Ga 0.141 11.021 12.191", "Ga 10.129 12.109 0.297", "Ga 6.512 9.935 6.215", "Ga 5.387 4.619 5.739", "Ga 1.821 5.710 10.793", "Ga 11.355 3.567 7.677", "Ga 2.966 9.862 8.706", "Zn 5.716 5.102 11.242", "Zn 3.466 7.233 6.681", "Zn 7.168 1.518 10.208", "Zn 11.001 5.834 5.337", "Zn 5.878 7.936 3.892", "Zn 8.107 3.023 6.763", "Zn 8.485 6.401 11.050", "Zn 8.921 11.601 4.374", "Zn 6.025 11.434 3.700", "Zn 11.143 0.290 6.353", "Zn 10.152 7.737 0.368", "Zn 1.041 1.608 2.745", "Zn 12.048 2.950 4.548", "Zn 5.069 4.057 2.902", "Zn 2.484 9.085 11.907", "Zn 4.098 1.177 2.020", "Zn 0.095 5.843 0.505", "Zn 12.052 2.815 0.692", "Zn 10.195 10.589 7.747", "Zn 12.538 8.921 8.355", "Zn 7.806 9.507 1.733", "Zn 3.253 4.402 8.080", "Zn 0.734 8.548 1.427", "Zn 0.643 4.830 3.123", "O 1.129 12.656 3.618", "O 1.824 5.310 9.031", "O 12.672 9.883 2.433", "O 4.159 2.864 8.881", "O 0.746 12.081 0.724", "O 12.825 12.386 7.025", "O 4.912 2.840 6.220", "O 6.937 8.300 5.550", "O 1.230 10.158 8.226", "O 8.333 7.178 12.692", "O 7.522 1.327 5.496", "O 2.464 11.475 5.869", "O 11.521 0.871 9.908", "O 9.632 12.329 7.311", "O 2.790 7.256 11.120", "O 4.409 2.999 1.272", "O 12.158 3.695 9.291", "O 2.874 4.801 12.040", "O 10.778 11.985 1.990", "O 10.272 1.044 12.629", "O 5.398 0.267 7.008", "O 1.075 12.048 10.976", "O 4.679 10.041 6.238", "O 1.070 1.405 8.935", "O 8.332 11.780 0.075", "O 1.567 6.948 1.124", "O 2.866 1.624 11.550", "O 0.682 4.104 1.321", "O 10.244 0.200 4.636", "O 1.400 9.332 5.105", "O 4.737 5.787 9.720", "O 8.521 0.054 10.275", "O 1.846 3.702 6.826", "O 8.947 1.506 2.450", "O 8.877 3.551 4.881", "O 7.235 11.397 5.320", "O 1.120 3.128 4.049", "O 5.884 8.093 10.639", "O 3.999 8.618 0.303", "O 7.298 4.073 0.686", "O 6.995 4.641 6.788", "O 8.799 5.491 2.764", "O 6.362 9.860 0.441", "O 7.772 11.482 2.673", "O 7.157 1.843 8.226", "O 8.904 2.655 10.889", "O 1.467 6.377 3.898", "O 9.732 9.381 1.308", "O 10.447 3.833 0.912", "O 5.353 12.492 1.889", "O 2.291 1.339 6.046", "O 8.785 9.915 10.495", "O 3.513 9.742 10.452", "O 5.129 9.767 3.291", "O 11.973 5.091 6.841", "O 7.495 7.499 8.254", "O 9.125 6.332 5.594", "O 1.481 6.976 6.703", "O 7.000 7.820 2.381", "O 4.186 5.780 2.282", "O 3.759 4.470 4.555", "O 3.680 11.549 8.530", "O 0.101 5.808 11.423", "O 11.806 7.554 4.904", "O 7.485 5.043 10.028", "O 11.997 9.867 6.631", "O 11.325 6.542 1.348", "O 11.470 10.361 9.292", "O 10.896 8.022 11.338", "O 6.306 2.479 3.324", "O 11.126 11.046 12.002", "O 2.639 10.388 2.486", "O 0.708 9.336 12.447", "O 5.356 0.718 10.173", "O 5.624 6.401 12.745", "O 7.083 1.365 0.318", "O 9.556 3.482 8.034", "O 10.052 5.572 10.288", "O 11.528 4.719 3.765", "O 12.390 7.116 8.859", "O 12.025 2.239 6.456", "O 3.975 7.600 4.748", "O 6.308 10.877 10.569", "O 2.249 1.291 1.242", "O 3.482 1.704 3.843", "O 5.588 3.170 11.396", "O 9.609 8.916 6.833", "O 4.499 5.618 7.044", "O 6.306 5.293 4.220", "O 11.924 1.932 2.674", "O 3.787 8.258 8.285", "O 10.153 10.059 4.172", "O 3.580 11.766 12.514", "O 4.458 12.294 4.682", "O 7.162 10.585 7.810", "O 0.309 2.426 11.993"], "greatest_shear_stress_from_being_held_cubic_GPa": 1.0}, "network_in_r²SCAN": {"percent_of_atoms_by_their_number_of_bonds": {"In": {"5": 33, "6": 67}, "Ga": {"4": 81, "5": 19}, "Zn": {"3": 8, "4": 79, "5": 12}, "O": {"2": 1, "3": 69, "4": 30}}, "bonds'_quartiles_Å": {"In–O": [2.114, 2.172, 2.237], "Ga–O": [1.834, 1.855, 1.891], "Zn–O": [1.944, 1.989, 2.033]}, "percent_of_linked_polyhedra_that_share": {"a corner": 86, "an edge": 14, "a face": 0}, "radius_of_a_cell's_widest_void_to_the_nuclei_Å": 2.5, "Bragg_strength": 0.16, "percent_of_crystal-like_atoms": 1, "mean_Bader_charges_e": {"In": 1.96, "Ga": 1.95, "Zn": 1.32, "O": -1.31}}, "edge_states_in_HSE06": {"highest_filled": {"atoms_that_it_is_spread_over": 3, "percent_on": {"In": 1, "Ga": 1, "Zn": 7, "O": 91}}, "lowest_empty": {"atoms_that_it_is_spread_over": 152, "percent_on": {"In": 13, "Ga": 20, "Zn": 16, "O": 51}}}, "warnings_on_these_values": ["permittivities: soft_polar_mode"], "values": {"gap, in eV": {"r²SCAN": 1.59, "TASK": 2.63, "HSE06": 2.72, "HISS": 3.68, "DD-PBE0": 3.86, "DD-RSH-CAM": 4.61, "G₀W₀ on r²SCAN": 3.2}, "valence edge against a reference at the O atoms, in eV": {"r²SCAN": -10.02, "TASK": -10.5, "HSE06": -10.84, "HISS": -11.87, "DD-PBE0": -11.57, "DD-RSH-CAM": -12.34}, "conduction edge against a reference at the O atoms, in eV": {"r²SCAN": -8.43, "TASK": -7.87, "HSE06": -8.11, "HISS": -8.19, "DD-PBE0": -7.71, "DD-RSH-CAM": -7.72}, "electron's effective mass, in m₀": {"r²SCAN": 0.257, "TASK": 0.314, "HSE06": 0.28}, "optical permittivity ε∞": {"r²SCAN": 3.79, "DD-PBE0": 3.4}, "ions' part of the static permittivity": {"r²SCAN": 7.8}, "density, in g/cm³": {"r²SCAN": 5.48}, "mean In–O bond, in Å": {"r²SCAN": 2.189}, "mean Ga–O bond, in Å": {"r²SCAN": 1.873}, "mean Zn–O bond, in Å": {"r²SCAN": 2.001}, "mean number of bonds of In": {"r²SCAN": 5.67}, "mean number of bonds of Ga": {"r²SCAN": 4.19}, "mean number of bonds of Zn": {"r²SCAN": 4.04}, "mean number of bonds of O": {"r²SCAN": 3.29}}, "ageing_in_r²SCAN": {"trials": 436, "of_which_lowered_the_cell": 1, "lower_forms_taken": 1, "each_cell's_fall_in_energy_eV": [0.07], "like_trials_afterwards_at_random_sites": 24, "falls_of_over_0.04_eV_in_those": []}, "note_on_the_runs": "A run of the ageing, or of its test, holds dozens to hundreds of relaxations, of which only the longest gives the steps and atoms below. A figure in a warning there is one run's.", "run_times": ["anneals by molecular dynamics, and relaxations with a learned potential, and not DFT, 7 runs (168 atoms): 122 to 1,070 s each on one shared H100.", "r²SCAN relaxation of the atoms and the volume, in our DFT code, 2 runs (168 atoms): 13 to 14 s each on one H200.", "r²SCAN relaxations that age the cell, in our DFT code, 2 runs (167 to 169 atoms): 412 to 1,210 s each on one H200.", "permittivities by perturbation theory, in r²SCAN and then DD-PBE0, in our DFT code (168 atoms): 163 s on one H200.", "single points in r²SCAN, TASK, HSE06, HISS, DD-PBE0, DD-RSH-CAM, with the search for lower states, in our DFT code (168 atoms): 196 s on one H200.", "G₀W₀ on r²SCAN, in our DFT code (168 atoms): 37 s on one H200.", "effective masses by perturbation theory, in r²SCAN, TASK and HSE06, in our DFT code (168 atoms): 21 s on one H200.", "r²SCAN relaxations that test the cell's ageing, in our DFT code (167 atoms): 92 s on one H200."]}